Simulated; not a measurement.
{"formula": "Ra(OH)At·4H2O", "space_group": "P-1", "property": "one free layer's structure and bands, and the energy to peel it off the crystal", "method": {"name": "r²SCAN+rVV10, with HSE06 for the gap that is marked so", "program": "dft", "known_error": "In our tests its exfoliation energies lay within the wide scatter of measurements for three crystals and 35% under the one measurement for a fourth, the gaps of 11 monolayers were on average a fifth narrower than tunnelling spectra give on a substrate (which itself narrows them), and the ionisation energies of three dichalcogenides were within 0.15 eV of the usual values on a substrate, so that with the narrow gaps their affinities came out 0.4 to 0.6 eV too large, while wide-gap BN's ionisation energy was 1.5 eV too small. Those tests were all without HSE06."}, "notes": ["The layers touch through hydrogen atoms and may be held by hydrogen bonds, which hold none of the crystals in our tests.", "Here k is in the reciprocal vectors of the layer's cell.", "The layer's other figures leave out spin–orbit coupling.", "The layer was relaxed with about 14 Å of vacuum between its images, keeping its symmetry, and wasn't tested for distortions or unstable vibrations. Its cell is converged to about 0.3% by its stress, with any steps made between relaxations in fixed cells.", "The space group and the ground state are the bulk crystal's, as are the sizes of the errors in the later notes, though their warnings about the method hold for the layer too.", "The remaining notes are on the crystal's structure and ground state.", "Nearly all the compounds of At and Ra from which the hull is built are copies of like elements' compounds, so a missing competing phase is likelier than usual.", "Spin–orbit coupling, left out unless a result names it, is strong in At. In our r²SCAN tests it raised four astatides' formation energies by 0.2 eV per At atom, lowered KAtF₄'s by as much, and narrowed the astatides' gaps by up to 0.9 eV.", "The gap in r²SCAN+rVV10 is typically 20 to 30% too narrow, by our tests.", "With spin–orbit coupling a gap in r²SCAN+rVV10 is usually too narrow, so it needn't be nearer the real one than the gap without."], "caution": "Some of these results are doubtful; see the notes after them.", "values": {"exfoliation_energy_meV_per_Å2": 29.4, "exfoliation_energy_meV_per_atom": 46, "exfoliation_energy_without_relaxing_the_layer_meV_per_Å2": 50.1, "layer_band_gap_eV": 4.01, "layer_gap_is_direct": null, "layer_least_direct_gap_eV": 4.02, "layer_least_direct_gap_at": "Γ", "layer_band_gap_hse06_eV": 4.49, "layer_band_gap_with_spin_orbit_eV": 3.35, "layer_ionisation_energy_eV": 6.58, "layer_electron_affinity_eV": 2.57, "layer_magnetic_order": "none", "layer_thickness_between_outermost_nuclei_Å": 7.64, "layer_strain_when_freed_percent": {"least": -0.5, "greatest": 0.5}, "layer_spacing_in_the_crystal_Å": 8.17, "shortest_contact_between_layers_Å": 2.69}, "structure": {"free_layer": {"layer_group_in_its_standard_setting": "p-1", "cell": {"a": 6.372, "b": 8.174, "gamma": 106.39}, "columns": ["element", "x", "y", "height_Å"], "atoms": [["Ra", 0.1727, 0.7796, -0.004], ["Ra", 0.8273, 0.2204, 0.004], ["O", 0.7819, 0.651, -1.663], ["O", 0.5799, 0.903, -1.42], ["O", 0.1868, 0.482, -1.359], ["O", 0.1637, 0.0856, -1.31], ["O", 0.5139, 0.3512, -1.27], ["O", 0.4861, 0.6488, 1.27], ["O", 0.8363, 0.9144, 1.31], ["O", 0.8132, 0.518, 1.359], ["O", 0.4201, 0.097, 1.42], ["O", 0.2181, 0.349, 1.663], ["H", 0.8093, 0.6381, -2.602], ["H", 0.6076, 0.9645, -2.271], ["H", 0.1187, 0.4446, -2.223], ["H", 0.1046, 0.0989, -2.192], ["H", 0.549, 0.3221, -2.171], ["H", 0.6505, 0.8105, -1.515], ["H", 0.6731, 0.5366, -1.421], ["H", 0.32, 0.437, -1.34], ["H", 0.3005, 0.184, -1.241], ["H", 0.6995, 0.816, 1.241], ["H", 0.68, 0.563, 1.34], ["H", 0.3269, 0.4634, 1.421], ["H", 0.3495, 0.1895, 1.515], ["H", 0.451, 0.6779, 2.171], ["H", 0.8954, 0.9011, 2.192], ["H", 0.8814, 0.5554, 2.223], ["H", 0.3924, 0.0355, 2.271], ["H", 0.1907, 0.3619, 2.602], ["At", 0.8394, 0.2202, -3.818], ["At", 0.1606, 0.7798, 3.818]], "relaxed_in": "r²SCAN+rVV10"}, "bulk_crystal": {"cell": {"a": 6.357, "b": 8.214, "c": 8.176, "alpha": 90.89, "beta": 89.87, "gamma": 73.25}, "sites": [["Ra", "2i", 0.175, 0.2206, 0.4637], ["O", "2i", 0.1685, 0.9234, 0.6532], ["O", "2i", 0.1881, 0.5088, 0.665], ["O", "2i", 0.2194, 0.6543, 0.3275], ["O", "2i", 0.4314, 0.8935, 0.3351], ["O", "2i", 0.496, 0.3498, 0.3177], ["H", "2i", 0.1409, 0.9636, 0.7659], ["H", "2i", 0.1563, 0.6651, 0.2182], ["H", "2i", 0.1643, 0.4786, 0.7765], ["H", "2i", 0.3011, 0.8201, 0.6599], ["H", "2i", 0.3153, 0.5604, 0.6729], ["H", "2i", 0.3301, 0.5371, 0.3288], ["H", "2i", 0.3555, 0.8035, 0.3323], ["H", "2i", 0.4741, 0.3306, 0.2025], ["H", "2i", 0.489, 0.8937, 0.2247], ["At", "2i", 0.1674, 0.2142, -0.0027]], "relaxed_in": "r²SCAN+rVV10", "starting_structure": "a guess, made by putting other elements into another crystal's structure, with its cell estimated from like compounds, by learned potentials and a fit to DFT's volumes"}}, "ground_state": {"method": "r²SCAN+rVV10", "program": "dft", "energy_above_hull_meV_per_atom": 0, "magnetic_order": "none"}, "notes_on_the_results": {"notes": ["The layer changes its shape when it's freed, with atoms moving by up to 0.7 Å.", "The layer's gap comes out indirect, with its valence top at k = (0, 0.5) and its conduction bottom at Γ, but by under 0.1 eV, too little for the method to settle.", "In HSE06, by the DFT code, at the same positions and without spin–orbit coupling, the layer's gap is 4.49 eV, direct or nearly so. The crystal's gap in HSE06 is 3.96 eV.", "In the DFT code's r²SCAN+rVV10, the layer's gap is 3.35 eV with spin–orbit coupling and 4.01 eV without.", "The shortest contact between the crystal's layers is H–At, which may be partly a chemical bond, unlike those in the van der Waals crystals of our tests."]}, "run_times": {"this_property": ["r²SCAN+rVV10 single point, 10 runs (32 atoms): from 22 s (48 k-points) to 55 s (12 k-points, cell with vacuum) on 16 vCPUs (Intel Xeon), summing to 6.3 min.", "r²SCAN+rVV10 relaxation in a fixed cell, 6 runs (32 atoms): from 2.8 min (12 k-points, cell with vacuum, 6 steps) to 9.3 min (12 k-points, cell with vacuum, 11 steps) on 16 vCPUs (Intel Xeon), summing to 28 min.", "r²SCAN+rVV10 single point with band energies, 4 runs (32 atoms, 12 k-points, cell with vacuum): from 65 s (bands at 29 k-points) to 3.9 min (bands at 63 k-points) on 16 vCPUs (Intel Xeon), summing to 9.8 min.", "HSE06 single point with band energies, 2 runs (32 atoms): 29 s (18 k-points, bands at 3 k-points) and 68 s (6 k-points, bands at 1 k-point, cell with vacuum) on 32 vCPUs (Intel Xeon).", "r²SCAN+rVV10+SOC single point with band energies, 2 runs (32 atoms, 9 k-points, cell with vacuum): 4.2 min (bands at 13 k-points) and 18 min (with a search for the band edges over many further k-points) on 16 vCPUs (Intel Xeon).", "Together these used 19 vCPU-hours."]}}